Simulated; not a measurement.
{"formula": "AgCuAl2Te4", "space_group": "I-4", "property": "point defect", "of": {"defect": "Al on Cu's site"}, "method": {"name": "DD-RSH-CAM supercell at one k-point, with the atoms held where r²SCAN+rVV10 left them after a search in PBEsol, and corrected for its size", "program": "VASP 6.6.1, with our DFT code for the band gap and the permittivities, and pydefect 0.10.1 for the correction", "known_error": "This sort of defect wasn't checked systematically, but donors' levels deeper than 0.1 eV were 0.4 eV from measured ones on average, and anion vacancies' 0.2 eV."}, "notes": ["Charges from +2 to −4 were calculated, in a supercell of 48 atoms whose images lie 11.5 Å apart. There, at one mean-value k-point, away from Γ, VASP relaxed 29 defect structures with PBEsol, and then, with r²SCAN+rVV10, the best at each charge that the defect held. A relaxation stops, often at its first step in the second functional, once it is predicted to gain under 4 meV more in the first or 8 meV in the second, and that gain is counted. One that runs out of steps may have up to 50 meV left. The size correction (after Kumagai and Oba) uses a static permittivity of 9.7 to 9.9 by axis.", "The remaining notes are on the crystal's structure and ground state.", "r²SCAN+rVV10 puts Cu's and Ag's filled d levels too high, so such a compound's gap is typically 0.6 to 1.1 eV too narrow, and can close.", "With spin–orbit coupling a gap in r²SCAN+rVV10 is usually too narrow, so it needn't be nearer the real one than the gap without."], "caution": "Some of these results are doubtful; see the notes after them.", "structure": {"cell": {"a": 6.16, "c": 12.05}, "sites": [["Ag", "2a", 0, 0, 0], ["Cu", "2c", 0, 0.5, 0.25], ["Al", "2b", 0, 0, 0.5], ["Al", "2d", 0, 0.5, 0.75], ["Te", "8g", 0.2372, 0.2445, 0.3692]], "relaxed_in": "r²SCAN+rVV10", "starting_structure": "a calculated one from the Open Quantum Materials Database"}, "values": {"host_band_gap_eV": 2.55, "stable_charges": [2, 0, -3], "further_charges_may_be_stable": true, "transition_levels": [{"charges": "+2/0", "above_valence_band_eV": 1.34, "below_conduction_band_eV": 1.2}, {"charges": "0/-3", "above_valence_band_eV": 2.42, "below_conduction_band_eV": 0.13}]}, "ground_state": {"method": "r²SCAN+rVV10", "program": "our DFT code", "energy_above_hull_meV_per_atom": 7, "magnetic_order": "none"}, "notes_on_the_results": {"notes": ["VASP then ran DD-RSH-CAM on eight of the defect's structures and on the perfect cell, with the atoms held. Those are the states that were stable in r²SCAN or might become so, and the hybrid hasn't tested any other charge. The valence-band top is the perfect cell's highest level, moved by r²SCAN's step from its k-point to the true top, and the gap of 2.5 eV is DD-RSH-CAM's by our DFT code. These values leave out spin–orbit coupling, which narrows the ground state's gap by 0.14 eV. DD-RSH-CAM's share of exact exchange falls from 100% at short range to 12% at long range, which is the inverse of the crystal's electronic permittivity, and is half way between at 0.4 Å. In our tests DD-RSH-CAM gives Cu₂O its measured gap, but makes those of CuCl, CuBr and CuI 0.5 to 0.8 eV too wide.", "As the Fermi level rises through the gap, the defect's charge goes from +2 to 0, then −3. (+2/0) lies 1.34 eV above the valence-band top and 1.20 eV below the conduction-band bottom. It takes more than one electron at once (negative U), and there the charge +1 lies 0.22 eV higher. (0/−3) lies 2.42 eV above the valence-band top and 0.13 eV below the conduction-band bottom. It takes more than one electron at once, but there the charge −1 lies 0.07 eV higher and −2 lies 0.00 eV higher, so near that a negative U isn't shown.", "Counting from the valence-band top, the study from r²SCAN+rVV10's energies, in HSE06's gap of 2.1 eV, has (+2/0) at 1.16 eV; (0/−2) at 2.07 eV. That puts (+2/0) 0.96 eV and (0/−2) 0.05 eV below HSE06's conduction-band bottom.", "At a charge of +2, it has 4 Te at 2.65 Å, where Cu had 4 Te at 2.58 Å. At a charge of 0, it has 1 Ag at 2.75 Å, 3 Te at 2.84 to 2.93 Å and 2 Al at 2.87 to 2.97 Å, where Cu had 4 Te at 2.58 Å (of which 1 Te is now 4.55 Å away), and lies 2.1 Å off the site. At a charge of −3, with one unpaired electron and 60% of the atoms' spin on two Te, two Al and one Ag, it has 1 Al at 2.51 Å and 3 Te at 2.58 to 2.69 Å, where Cu had 4 Te at 2.58 Å (of which 1 Te is now 3.63 Å away), and lies 1.2 Å off the site, and one Te atom has moved 1.2 Å towards the defect's site.", "At a charge of −4 at least one starting structure didn't settle, or rearranged the whole cell, and is left out. That near the conduction-band bottom, and at so high a charge, (0/−3) may not lie in the gap at all, given the error of the correction for the cell's size.", "At a charge of 0 it has moved so far that it is really an interstitial beside a vacancy. This Al has its usual valence at a charge of +2, so at −3 the last electrons may be trapped on the host's atoms beside it. Only the nearest neighbours are listed, so longer bonds may be left out."]}, "run_times": {"this_property": ["Our DFT code, r²SCAN DFPT permittivity and Born charges with their ground state (8 atoms, 75 k-points, 6×6×6 k-mesh for the density and further k-points of its own for the field's response): 44 s on 16 vCPUs (AMD EPYC).", "Our DFT code, RPA@r²SCAN dielectric matrix at one q-point with its ground state (8 atoms, 4 k-points, 954 empty bands, 150 eV screening cutoff): 47 s on 16 vCPUs (Intel Xeon).", "Our DFT code, DD-RSH-CAM single point (8 atoms, 4×4×4 k-mesh): 53 s on 16 vCPUs (AMD EPYC).", "Our DFT code, DD-RSH-CAM's screened stand-in single point with band energies (8 atoms, 4×4×4 k-mesh, bands at 2 k-points): 78 s on 16 vCPUs (AMD EPYC).", "Our DFT code, r²SCAN single point, 2 runs (8 atoms): 10 s (36 k-points) and 19 s (200 k-points) on 4 vCPUs (AMD EPYC).", "Our DFT code, r²SCAN single point with band energies, 3 runs (8 atoms): from 14 s (36 k-points, bands at 18 k-points) to 20 s (36 k-points, bands at 62 k-points) on 4 vCPUs (AMD EPYC), summing to 48 s.", "Our DFT code, HSE06 single point with band energies (8 atoms, 4×4×4 k-mesh, bands at 2 k-points): 80 s on 16 vCPUs (AMD EPYC).", "Our DFT code, r²SCAN DFPT Γ-point phonons, permittivity and Born charges with their ground state (8 atoms, 75 k-points, 6×6×6 k-mesh for the density and further k-points of its own for the field's response): 62 s on 16 vCPUs (AMD EPYC).", "pydefect, finite-size charge corrections, 40 runs: 1 to 3 s each on 4 vCPUs (AMD EPYC), summing to 85 s.", "Its runs, timed or not, include those on the perfect crystal, and the semilocal search for the defect's structures."]}}